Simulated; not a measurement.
{"formula": "Tl2FePd3S6", "space_group": "P-3m1", "property": "magnetocrystalline anisotropy and orbital moments", "method": {"name": "r²SCAN with spin–orbit coupling, in the projected form, by second variation", "program": "dft", "known_error": "Our tests hardly cover such a crystal, and so don't give its error. r²SCAN has no unique form for spins that can tilt. On 60 random magnets with small cells, in the DFT code but with older PAW data and coarser k-meshes, the spin–orbit part in its multicollinear form, which we trust less, differed from the projected form's by a median of 21%, and had the other sign for 6. In the projected form, second variation came within 10% of self-consistent runs for 56 of the 58 of those that had both."}, "notes": ["These values belong to the calculated collinear order, which may well not be the real one, and another order would have others.", "With so heavy an element, second variation can be a third off a self-consistent result.", "The anisotropy is for 0 K, and includes the dipolar energy. We haven't tested the orbital moments against measurements.", "The remaining notes are on the crystal's structure and ground state.", "r²SCAN's large moments can open a gap in a chalcogenide or pnictide of Fe, Co or Ni that is really a metal, as FeSe is, though a real gap may also be over twice as wide.", "r²SCAN can choose the wrong magnetic order, or give one to a crystal that really has none."], "caution": "Some of these results are doubtful; see the notes after them.", "values": {"anisotropy_constant_MJ_per_m3": 0.026, "anisotropy_energy_meV_per_magnetic_atom": 0.041, "easy_axis": "[0.03 −0.03 1]", "hard_axis": "[−1 1 0.12]", "direction_is_clear_of_the_known_error": false, "orbital_moments_μB": {"spins along [0.03 −0.03 1]": {"Fe": 0.044}, "spins along [110]": {"Fe": 0.046}}}, "structure": {"cell": {"a": 6.896, "c": 6.176}, "sites": [["Tl", "2d", "1/3", "2/3", 0.3868], ["Fe", "1a", 0, 0, 0], ["Pd", "3e", 0.5, 0, 0], ["S", "6i", 0.1643, 0.8357, 0.7999]], "relaxed_in": "r²SCAN", "starting_structure": "a calculated one, made by putting other elements into a structure from the Materials Project or the Crystallography Open Database and relaxing it with the learned potential PET-OMat"}, "ground_state": {"method": "r²SCAN", "program": "dft", "energy_above_hull_meV_per_atom": 32, "magnetic_order": "antiferromagnetic"}, "notes_on_the_results": {"notes": ["In the calculated order, spins are opposed in all of the Fe–Fe pairs at 6.18 Å and in 2/3 at 6.90 Å. The real crystal's pattern can be another.", "These values may be far off, even in sign, since it is an insulator whose Fe has 3 of one spin's d orbitals, and 1 of the other's, over 80% full.", "Spin–orbit coupling is added to the collinear state by second variation. In r²SCAN the spin moments within atomic spheres are Fe ±2.07 μB. Without spin–orbit coupling, and on a rough k-mesh, the gap is about 0.7 eV.", "The easiest direction comes out as [0.03 −0.03 1]. Spins along [110] cost 0.041 meV per magnetic atom more, and along [−1 1 0.12], the hardest, 0.308. The barrier between the first two is K = 0.0261 MJ/m³, to within about 0.0007 from the k-points and their smearing. K is less than semilocal functionals usually miss by in an insulator, so which direction is easier isn't settled. The order has less symmetry than the crystal, and this is for the domain whose spins are reversed by the shortest step along a and kept by that along [110].", "In meV per magnetic atom, the energy along [110] less that along [0.03 −0.03 1] is made of +0.043 from spin–orbit coupling in second variation and −0.001 from the dipolar fields between the atoms (without a sample's shape). Half the change in each element's spin–orbit energy is Tl −0.005, Fe +0.044, Pd +0.005, S +0.004. That splits what two elements cause together equally between them, and would add up to the first part if second order were exact.", "Orbital moments are means over a site's atoms, projected on orthogonalised (Löwdin) atomic orbitals, in second variation, and positive where parallel to the atom's spin.", "The dipolar part is summed over the spin density of the run without spin–orbit coupling. It leaves out each atom's field on itself, taking an atom to be all the points that lie nearest to it. With touching spheres as the atoms, it would be +0.000 meV per magnetic atom, in place of −0.001.", "In its projected form, r²SCAN sees the spin density only along the direction that is being tested, so a tilt of the spins away from that direction has no exchange field.", "The finest k-mesh has 288 points, with a smearing of 0.05 eV. The directions are compared by their free energies at that smearing. The PAW data and the cutoff, of 561 eV, are the defaults of the DFT code.", "The remaining notes are on the crystal's structure and ground state.", "In its magnetic order, a distortion strains the crystal by up to 0.6%, which is averaged out in the structure that is given."]}, "run_times": {"this_property": ["r²SCAN single point (24 atoms, 36 k-points, spin-polarised): 44 s on 8 vCPUs (Intel Xeon).", "NumPy and SciPy, dipolar sum over the spin density: 21 s on 8 vCPUs (Intel Xeon).", "r²SCAN single point with force-theorem magnetic anisotropy, continued from the converged state, 2 runs (24 atoms, 36 k-points, spin-polarised): 67 s and 3.8 min (288-point k-mesh for the non-self-consistent bands) on 8 vCPUs (Intel Xeon).", "Together these used 48 vCPU-minutes."]}}